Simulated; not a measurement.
{"formula": "La3MgAg4", "space_group": "P4/mmm", "property": "Bader charges", "method": {"name": "r²SCAN, with Bader's analysis of the density", "program": "our DFT code", "known_error": "In our tests on over 100 crystals, our DFT code's and VASP's mean charges of an element differed by 0.01 e in the median, and by about 0.3 e at most, in perchlorates, where our DFT code's match a calculation with all the electrons."}, "notes": ["Sites are numbered by element in the order of the structure's list, and are given only where an element's atoms differ by 0.05 e or more.", "A Bader charge is not an oxidation state: in a salt it's usually smaller, and in an alloy it also counts how the atoms share the space.", "Our own script averages the atoms' charges, and gives any maximum of the density on a bond between two like atoms of a non-metal or metalloid to those atoms.", "Electrons between the atoms, as in an electride, count as an atom's unless the density has a maximum there."], "caution": "The crystal's structure or ground state is in some doubt; see the notes after the results.", "values": {"mean_charges_e": {"La": 1.25, "Mg": 1.45, "Ag": -1.3}, "charges_of_unlike_sites_e": {"Ag1": -1.25, "Ag2": -1.36}, "mean_basin_volumes_Å3": {"La": 24.7, "Mg": 7.8, "Ag": 30.2}}, "structure": {"cell": {"a": 3.643, "c": 15.261}, "sites": [["La", "1a", 0, 0, 0], ["La", "2g", 0, 0, 0.2665], ["Mg", "1b", 0, 0, 0.5], ["Ag", "2h", 0.5, 0.5, 0.1326], ["Ag", "2h", 0.5, 0.5, 0.4037]], "relaxed_in": "r²SCAN", "starting_structure": "a calculated one from the Alexandria database"}, "ground_state": {"method": "r²SCAN", "program": "our DFT code", "energy_above_hull_meV_per_atom": 69, "magnetic_order": "ferromagnetic", "kind_of_order_is_decided_in_this_method": false}, "notes_on_the_results": {"notes": ["The remaining notes are on the crystal's structure and ground state.", "The magnetic order is undecided, since the lowest states are too close to rank with confidence. DFT often gives a metal weak moments that the real one lacks, so this one's may not be real."]}, "run_times": {"this_property": ["Our DFT code, r²SCAN single point with Bader charges (8 atoms, 484 k-points, spin-polarised): 3.2 min on 4 vCPUs (Intel Xeon)."]}}